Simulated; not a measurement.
{"film": "Rh", "face": "Rh(100)", "precursor": "Rh(acac)(cod)", "co_reactants": ["N2H4"], "abbreviations": {"Hacac": "acetylacetone (enol), C5H8O2", "acac": "acetylacetonate, C5H7O2", "cod": "1,5-cyclooctadiene, C8H12"}, "about": "A calculated cycle of thermal atomic layer deposition (ALD), in growth on one face of the film itself, so it says nothing of nucleation on another material. Its values are calculated, and use a measurement only where they say so. The precursor and the process may never have been tried, and volatility wasn't calculated. * marks an adsorbed species, (g) a gas and (s) a solid. Formulas show which atoms are joined, and no multiple bonds.", "caveat": "In rev-vdW-DF2's tests of this slab with Cl, CO and an adatom, a finer k-mesh than the energies' moved an energy of adsorption by up to 0.01 eV (0.6%), a wider cell (where the site was the same) by 0.007 eV (0.4%), and more held layers by 0.02 eV (1.1%), where the percentages are of those energies' mean size.", "series": ["Thermal ALD on Rh(100) with N2H4, in which the metal's precursor changes", "Thermal ALD on Rh(100) from Rh(acac)(cod), in which the co-reactant changes", "Thermal ALD from Rh(acac)(cod) and N2H4, in which the film or its face changes"], "conditions": "Rh(acac)(cod) at 10 Pa for 2 s, then N2H4 at 100 Pa for 10 s, each followed by 5 s in vacuum.", "method": {"slab": "The slab was cut from the crystal at rev-vdW-DF2's lattice (a = 3.811 Å), and is 7.6 Å thick, with its lowest 60% of atoms held. In rev-vdW-DF2 its surface energy is 14% above that of the lowest face that was tried, (111).", "dft": "Plane-wave PAW DFT in our DFT code. Each adsorbed fragment and each step was calculated alone on a slab about 11 to 14 Å wide. Learned potentials proposed poses and paths, and rev-vdW-DF2 gave the structures and the adsorbates' harmonic vibrations. r²SCAN+rVV10, optB88-vdW and RPBE are single points on those. optB88-vdW is close kin to rev-vdW-DF2, so their agreement shows little. RPBE has no dispersion, and can leave a molecule unbound on those structures, which acts as a false barrier to its landing, so its kinetics means little for bulky precursors.", "network": "The steps were listed by rule: the loss of each ligand, the scissions of small fragments, chosen transfers of H and of ligands, and the ways to volatile products. A step outside that list may be faster. A metal complex or silane that any of our cycles doses is taken only in the pose in which it lands, even where a step makes it on the face. Some have a form that is lower by 0.2 to about 2 eV, so such a step can be far too slow. A larger ligand breaks down only by the one or two routes that a rough search with the learned potential PET-MAD found easiest, and takes H in one order. That choice matters: for one Ru precursor, adding other cycles' carbon fragments cut the growth 7 to 600 times, and the precursor's own deposition thousands of times.", "rates": "Harmonic transition-state theory, on the adsorbates' own modes less a saddle's lowest, with those under 50 cm⁻¹ raised to that, and ideal gases with their full entropy. There's no tunnelling, and equivalent paths count once. Diffusion and a molecule's landing in its adsorbed state are assumed to have no barrier. An atom joins or leaves a solid, with no barrier, as a bare adatom. On a flat face a lone one usually lies well above the solid, so the last ligand may leave more easily at a real step or island. A metal atom can also do so with one of the face's O, as at a kink, and in a further run with one halogen. Either can give etching, which may or may not be real. Where DFT's layers of a compound film's own elements, or of Al or Zn, gather into islands, atoms also pass straight between those and the solids, which can speed etching as well as growth, though a step's values are a lone adatom's. Other atoms first have to leave theirs.", "simulation": "Our own mean-field rate equations, with 15 sites a nm² and nothing fitted to measurements, ran from the clean face for up to 100 cycles. Residues can go on building up for thousands, so even a growth that isn't marked as still changing may later fall, or stop. By-products never return, one with a metal, Si or B but no C or H leaves no faster than its vapour pressure in that functional allows (where it isn't also a reactant, and the calculated solids and 100 Pa of O2 can make it up; RPBE's is often many powers of ten above the others', and can give false etching), and the face keeps its structure. In a cycle, residues stay on top and block the face, and a solid that their chemical potentials favour is only noted. The precursor was also run by itself, on the steps that all its cycles on this face share, and once more with its metal's carbides, nitrides, oxides and phosphides free to grow and one atomic layer of the film within reach. Any carbon of its own can also become graphite, with no barrier, in a third such run, and in no other. In those three its own O, and its N except on a nitride, are crowded as its other fragments are. No other solid has a surface of its own, so the model can miss the growth of an oxide that ends a real window. The cycles ended sooner only where they repeated exactly, or were very slow to integrate. Any others are marked as still changing if their deposit varied by over 5% plus 0.005 atoms a nm² in the last 30, unless they swing. A swing's mean can depend on the time steps. Bare foreign adatoms that are under 1e-20 a site name no solid, unless the face also holds islands of them, or bare carbon chains.", "crowding": "A fragment's binding weakens as in DFT's layers of it, or of one with the same two or more atoms other than H, and steeply beyond the densest, which a small cell can make too sharp for a large ligand. Any other, and NH3, is raised by the layer's spreading pressure times its van der Waals footprint, and if it's volatile by at most its binding. Any attraction in DFT's layers is left out, unless single atoms gather into islands. A gas with a calculated vapour pressure counts as volatile above 1e-4 Pa, a sharp switch that can itself start or stop the growth. Only this cycle's own layers lend their curves, so another cycle on this face may crowd the same fragment differently. A molecule that may lie on top of the layer takes almost no room, so one that evaporates slowly can pile up past a layer. A metal complex's saddle is raised as its reactants are, and any other by the mean of its two sides. There are no hydrogen bonds between unlike species, so NH3 and H2O are hindered too much. In 5678 of our rev-vdW-DF2 calculations of a fragment or a saddle in a layer of another, made after this rule was chosen, the mean rise was 0.52 eV, and 0.80 eV by this rule, whose mean error was 0.50 eV (77% of the rises' mean size). 40% of those layers were of O, CO, Cl or F, and 75% on pure metals. A full layer can jam, since a step's products need their whole size in it, which can give a false lack of growth. Growth can be very sensitive to those sizes: making one residue 7% smaller cut one cycle's a hundredfold, and giving fragments that differ only in H their own sizes, in place of one, moved some onsets by over 200 K, in several functionals alike. The model also assumes that H crowds only H, that bare metal atoms crowd only each other, that a co-reactant's own O, N, halogen, Si, B, Al or Zn species crowd only each other (but for O beside a halide or oxide precursor), and that all the rest crowd each other. In DFT's layers those groups do crowd each other. The assumption stands in for a real layer's defects and for reactions on top of it, so the groups' amounts can add up to more than a real face holds. One further run has a single group. Where a layer was calculated in two cells, and its lone fragment binds more strongly in the wider one than in the narrower, that gain is left out, as is any smaller repulsion."}, "checks_against_measurements": ["This model missed our pass mark against published processes (70% of each outcome right, and temperatures within 50 K, better than guessing their median and 75% in order). So did an earlier version, whose cases guided its changes. It ran at its own doses, on flat faces, and is fitted to no case, but wasn't built blind to any. Growth counted, self-limited or not, at any temperature that the paper tried, unless one foreign solid stayed favoured. The figures are rev-vdW-DF2's. Its new cases are too few for a pass. Of 6 processes that grew the metal, it grew it in 3, but all of those are just old cases with one more dose. In 6 that grew an oxide or a nitride, it grew no metal, but nothing else either. For 7 precursors, its temperatures of decomposition were a mean 219 K from the published ones (42% of the absolute temperature; +162 K with its sign), or 120 K (23%; +40 K) if their carbon can become graphite, against 85 K for guessing their median. Many of the published ones are only upper bounds, and one is disputed. On the old cases, which are no test of the changes, it grew the metal in 19 of the 24 that did (RPBE in 4, and rev-vdW-DF2 in 2 if every adsorbate crowds every other), and wrongly in 3 of the 11 that didn't. It was off by 78 K (16%; +58 K) in 18 lowest reported temperatures of growth, against 47 K for guessing, and by 267 K (50%; +255 K) in 8 of decomposition, or 126 K (24%; +37 K) with graphite, against 86 K. Temperatures outside 50 to 650 °C count as those ends, and without graphite 9 of the 15 precursors didn't decompose below 650 °C. Most of the processes that grew the metal burn the ligands of Ru, Rh or Ir, and none confirms the model's growth from a chloride, or of a silicide or an aluminide.", "The model also missed our pass mark on published processes for Co, Cu, Ni, Pt, W and four nitrides, with no silicide or aluminide among them. They were listed beforehand, but the model was then changed after runs on closely related cycles, and a few weren't calculated. In rev-vdW-DF2 it grew the metal in 13 of 15 that did (7 if every adsorbate crowds every other, and 4 in RPBE), though two of those were only a Cu precursor's own decomposition. The count stayed at 13 until more of nitrogen's steps were added, which made it 14, but that came after these results had been seen, so the gain is no test. It grew the metal in just 2 of 12 more that had been set aside as poorer tests. It grew a conducting nitride in 2 of 10 that did, and only from 450 °C. Of 28 that gave an oxide, another nitride or nothing, it wrongly grew the conductor in 11 (4 with that crowding), and nothing in 14. With O₂ or O₃ as the only co-reactant, all 12 processes of Co, Cu, Ni and W really gave oxides, but it gave the metal in 7. It was off by a mean 122 K (23% of the absolute temperature; +89 K with its sign) in 11 lowest reported temperatures of growth, most of all on the nitrides, against 79 K for guessing their median. In 11 temperatures of decomposition, many only bounds and none on Cu or Ni, it was off by 264 K (51%; +264 K), or 135 K (26%; +84 K) with graphite, against 66 K. Those figures count as 650 °C the 2 that didn't grow below that, and the 7 that didn't decompose (1 with graphite).", "Against the tabulated enthalpies of 26 whole reactions of 12 precursors (halides, carbonyls and RuO₄), for each molecule of precursor, the mean absolute error was 1.57 eV (47% of the mean size) in rev-vdW-DF2, 1.59 (47%) in r²SCAN+rVV10, 1.94 (57%) in optB88-vdW and 1.76 (52%) in RPBE. Every one was too far uphill in every method, so the methods' spread doesn't show this error. VASP repeated three of them in all but RPBE, and was a further 0.05 to 0.36 eV uphill (2% to 13% of the error). In rev-vdW-DF2, 93 differences between them of over 0.3 eV (5.1 on average) were 15% off, and 95% had the right sign. So rev-vdW-DF2 missed our pass mark (0.5 eV and 15%). For 3 that burn two precursors' ligands, the mean absolute error was 5.53 eV (8.9% of the mean size) in rev-vdW-DF2, 4.46 (7.1%) in r²SCAN+rVV10, 5.67 (9.1%) in optB88-vdW and 4.88 (7.8%) in RPBE. So rev-vdW-DF2 missed our pass mark (the same).", "Against 15 barriers of small molecules on Ru, Rh, Ir and NiAl, derived from measurements (three are those of functionals that match molecular beams, one of them RPBE), the mean absolute error was 0.41 eV (46% of the mean size) in rev-vdW-DF2, 0.50 (55%) in r²SCAN+rVV10, 0.35 (39%) in optB88-vdW and 0.16 (18%) in RPBE. On average rev-vdW-DF2 put the 7 from the gas 0.56 eV (77%) too low, the 5 splittings on the surface 0.29 eV (31%) too low and the 3 recombinations 0.28 eV (22%) too high. In rev-vdW-DF2, 29 differences between them of over 0.2 eV (0.87 on average) were 58% off, and 86% had the right sign. So rev-vdW-DF2 missed our pass mark (0.2 eV and 25%, with differences under 50% off and 85% right in sign). RPBE met it. Trends between faces are barely tested. No measured case had a halogen, a precursor or a large ligand, or was on Mo or a silicide.", "Against 9 binding energies of H, O and small molecules on Ru, Rh and Ir, derived from measurements, the mean absolute error was 0.33 eV (29% of the mean size) in rev-vdW-DF2, 0.49 (43%) in r²SCAN+rVV10, 0.33 (29%) in optB88-vdW and 0.29 (25%) in RPBE. In rev-vdW-DF2, all of them were too strong. RPBE's error is mostly that of NH₃ and two alkanes, which it binds too weakly or not at all. In rev-vdW-DF2, 7 differences between them of over 0.2 eV (0.61 on average) were 25% off, and 100% had the right sign. So rev-vdW-DF2 missed our pass mark (0.2 eV and 25%, with differences under 50% off and 85% right in sign). Trends between faces are barely tested. No measured case had a halogen, a precursor or a large ligand, or was on Mo or a compound."], "this_network": {"fragments": 114, "steps": {"with a saddle": 153, "with no saddle on their lowest proposed path": 1, "with an estimated top": 3}, "layers": 18}, "how_steps_are_given": "Each functional's list is the reaction energy and the barrier (electronic, in eV), and log10 of the rate constant per second at 200, 300 and 400 °C. All are for the bare face, and count from reactants that lie apart, so crowding changes them. A rate is the constant times each reactant's coverage, and a landing's is for one site at its dose's pressure. The bonds and the prefactor are rev-vdW-DF2's, and the prefactor goes with the electronic barrier at 300 °C. The lists of fastest steps rank only scissions, chosen transfers and desorption, and not additions or most other reverse steps, which may be faster.", "cycle": {"simulation": "rev-vdW-DF2's at 400 °C", "outcome": "self-limited growth", "its last cycle's balance for each Rh atom, to two figures, without traces but with side reactions, which an endless supply of gas can make huge": "Rh(acac)(cod)(g) + 280000 N2H4(g) → Rh(s) + 0.2 NHNH(g) + 11 HCN(g) + 2 CO(g) + 560000 H2(g) + 280000 N2(g) + 160 NH3(g)", "route": "One closed route along that cycle's net flows, for one unit of Rh. Others run beside it, so its net reaction needn't be the balance.", "net": {"reaction": "Rh(acac)(cod)(g) + 11/2 N2H4(g) → Rh(s) + 11 HCN(g) + 2 CO(g) + 15 H2(g)", "electronic energy, and free energy at 200, 300 and 400 °C with each gas at 1 bar, in eV": {"rev-vdW-DF2": [16.85, -1.94, -4.99, -8.07], "r²SCAN+rVV10": [19.15, 0.37, -2.68, -5.77], "optB88-vdW": [15.64, -3.14, -6.19, -9.28], "RPBE": [13.91, -4.88, -7.92, -11.01]}, "agreement": "The functionals agree on the sign at 300 °C, where they differ by up to 5.24 eV, or 96% of its mean size.", "by_other_methods": {"about": "Enthalpy at 298 K, partly from measurement. The gases and the solid's free atoms are in each method, in Gaussians, with rev-vdW-DF2's vibrations. The atoms condense by their elements' measured enthalpies of sublimation (CRC Handbook, 2000), and a compound forms from its elements in rev-vdW-DF2. It has no spin–orbit coupling, whose lowering of a heavy atom would put deposition further downhill. No rate or simulation uses it. Against the tabulated enthalpies of 12 reductions of gaseous halides and oxides by H₂, the mean absolute error was 0.46 eV (20% of the mean size) in ωB97M-V, 0.55 (23%) in ωB97M(2) and 0.35 (15%) in CCSD(T). So ωB97M-V missed our pass mark (0.5 eV and 15%). On the 26 reactions by which the slabs' methods were checked, the mean absolute error was 0.72 eV (21% of the mean size) in ωB97M-V, 0.85 (25%) in ωB97M(2) and 0.32 (9.4%) in CCSD(T). On the 3 that burn ligands, the mean absolute error was 1.68 eV (2.7% of the mean size) in ωB97M-V, 1.68 (2.7%) in ωB97M(2) and 0.32 (2.1%) in CCSD(T) (on the 1 that gave a value). No scored case had Rh or Ir.", "enthalpy_at_25_°C_eV": {"CCSD(T)": 9.93, "ωB97M-V": 11.5, "ωB97M(2)": 10.84}}}, "doses": [{"dose": "Rh(acac)(cod)", "sum": "Rh(acac)(cod)(g) → Rh(s) + CCCHCHCC* + 2 CO(g) + 17/2 H2(g) + 5 C*", "steps": [{"step": "Rh(acac)(cod)(g) → Rh(acac)(cod)*", "rev-vdW-DF2": [-3.26, 0.0, 3.7, 3.6, 3.6], "r²SCAN+rVV10": [-4.0, 0.0, 3.7, 3.6, 3.6], "optB88-vdW": [-3.23, 0.0, 3.7, 3.6, 3.6], "RPBE": [0.02, 0.02, -2.8, -2.8, -2.7]}, {"step": "Rh(acac)(cod)* → Rh(cod)* + acac*", "rev-vdW-DF2": [-0.29, 0.53, 7.5, 8.6, 9.3], "r²SCAN+rVV10": [-0.17, 0.67, 6.0, 7.3, 8.2], "optB88-vdW": [-0.32, 0.43, 8.6, 9.5, 10.1], "RPBE": [-0.85, 0.0, 13.0, 13.1, 13.1], "bonds_at_the_saddle": "Rh–O 3.32 Å", "log10_prefactor": 13.2}, {"step": "Rh(cod)* → Rh(cyclo[CCH2CH2CHCHCH2CH2CH])* + H*", "rev-vdW-DF2": [-0.18, 0.39, 10.0, 10.3, 10.5], "r²SCAN+rVV10": [-0.38, 0.24, 11.6, 11.6, 11.7], "optB88-vdW": [0.01, 0.59, 7.9, 8.6, 9.1], "RPBE": [0.41, 0.97, 3.8, 5.2, 6.2], "bonds_at_the_saddle": "C–H 1.44 Å", "log10_prefactor": 13.7}, {"step": "Rh(cyclo[CCH2CH2CHCHCH2CH2CH])* → Rh* + cyclo[CCH2CH2CHCHCH2CH2CH]*", "rev-vdW-DF2": [0.19, 1.6, 3.7, 5.1], "r²SCAN+rVV10": [0.12, 1.14, 1.8, 3.9, 5.3], "optB88-vdW": [0.19, 1.1, 2.3, 4.3, 5.6], "RPBE": [0.47, 1.44, -1.3, 1.3, 3.1], "bonds_at_the_saddle": "Rh–C 2.63 Å", "log10_prefactor": 13.9}, {"step": "cyclo[CCH2CH2CHCHCH2CH2CH]* → cyclo[CCH2CH2CHCHCH2CHCH]* + H*", "rev-vdW-DF2": [-0.59, 0.08, 12.9, 12.9, 12.9], "r²SCAN+rVV10": [-0.67, 0.03, 13.0, 13.1, 13.1], "optB88-vdW": [-0.52, 0.16, 12.0, 12.2, 12.3], "RPBE": [-0.45, 0.19, 11.7, 11.9, 12.0], "bonds_at_the_saddle": "C–H 1.37 Å", "log10_prefactor": 13.6}, {"step": "cyclo[CCH2CH2CHCHCH2CHCH]* → cyclo[CCH2CH2CHCCH2CHCH]* + H*", "rev-vdW-DF2": [-0.23, 0.29, 11.1, 11.5, 11.7], "r²SCAN+rVV10": [-0.29, 0.28, 11.2, 11.5, 11.8], "optB88-vdW": [-0.19, 0.34, 10.6, 11.0, 11.4], "RPBE": [-0.14, 0.37, 10.3, 10.8, 11.2], "bonds_at_the_saddle": "C–H 1.59 Å", "log10_prefactor": 14.0}, {"step": "cyclo[CCH2CH2CHCCH2CHCH]* → cyclo[CCH2CHCHCCH2CHCH]* + H*", "rev-vdW-DF2": [-0.2, 0.37, 10.1, 10.6, 10.9], "r²SCAN+rVV10": [-0.26, 0.35, 10.3, 10.7, 11.0], "optB88-vdW": [-0.15, 0.45, 9.3, 9.9, 10.3], "RPBE": [0.0, 0.55, 8.2, 9.0, 9.5], "bonds_at_the_saddle": "C–H 1.39 Å", "log10_prefactor": 13.8}, {"step": "cyclo[CCH2CHCHCCH2CHCH]* → cyclo[CCH2CHCHCCHCHCH]* + H*", "rev-vdW-DF2": [-0.11, 0.54, 8.7, 9.5, 10.0], "r²SCAN+rVV10": [-0.18, 0.53, 8.9, 9.6, 10.1], "optB88-vdW": [-0.05, 0.62, 7.8, 8.7, 9.4], "RPBE": [-0.03, 0.63, 7.8, 8.7, 9.4], "bonds_at_the_saddle": "C–H 1.57 Å", "log10_prefactor": 14.2}, {"step": "cyclo[CCH2CHCHCCHCHCH]* → cyclo[CCHCHCHCCHCHCH]* + H*", "rev-vdW-DF2": [-0.14, 0.51, 9.0, 9.7, 10.2], "r²SCAN+rVV10": [-0.2, 0.5, 9.1, 9.8, 10.3], "optB88-vdW": [-0.08, 0.59, 8.1, 9.0, 9.6], "RPBE": [-0.05, 0.6, 8.0, 8.9, 9.5], "bonds_at_the_saddle": "C–H 1.55 Å", "log10_prefactor": 14.2}, {"step": "cyclo[CCHCHCHCCHCHCH]* → CHCHCCHCHCHCCH*", "rev-vdW-DF2": [-1.27, 0.71, 6.2, 7.5, 8.4], "r²SCAN+rVV10": [-1.43, 0.74, 5.9, 7.2, 8.1], "optB88-vdW": [-1.28, 0.74, 5.9, 7.2, 8.2], "RPBE": [-1.23, 0.77, 5.6, 7.0, 7.9], "bonds_at_the_saddle": "C–C 1.92 Å", "log10_prefactor": 13.8}, {"step": "acac* → CH3C(O)CHC(CH2)O* + H*", "rev-vdW-DF2": [-0.43, 0.29, 10.1, 10.4, 10.6], "r²SCAN+rVV10": [-0.61, 0.18, 11.2, 11.3, 11.4], "optB88-vdW": [-0.36, 0.39, 9.0, 9.5, 9.8], "RPBE": [-0.03, 0.65, 6.2, 7.2, 7.9], "bonds_at_the_saddle": "C–H 1.43 Å", "log10_prefactor": 12.9}, {"step": "CH3C(O)CHC(CH2)O* → CH2C(O)CHC(CH2)O* + H*", "rev-vdW-DF2": [-0.44, 0.26, 11.3, 11.6, 11.8], "r²SCAN+rVV10": [-0.57, 0.2, 12.0, 12.2, 12.3], "optB88-vdW": [-0.39, 0.34, 10.5, 10.9, 11.2], "RPBE": [-0.29, 0.38, 10.1, 10.6, 10.9], "bonds_at_the_saddle": "C–H 1.41 Å", "log10_prefactor": 13.9}, {"step": "CH2C(O)CHC(CH2)O* → CH2C(O)CHC(CH)O* + H*", "rev-vdW-DF2": [0.24, 0.77, 6.3, 7.6, 8.4], "r²SCAN+rVV10": [0.24, 0.81, 6.0, 7.2, 8.1], "optB88-vdW": [0.32, 0.86, 5.4, 6.8, 7.8], "RPBE": [0.25, 0.78, 6.3, 7.5, 8.4], "bonds_at_the_saddle": "C–H 1.61 Å", "log10_prefactor": 14.3}, {"step": "CHCHCCHCHCHCCH* → CHCHCCHCHCHCC* + H*", "rev-vdW-DF2": [0.21, 0.85, 5.4, 6.8, 7.8], "r²SCAN+rVV10": [0.11, 0.8, 5.8, 7.1, 8.1], "optB88-vdW": [0.27, 0.91, 4.7, 6.2, 7.3], "RPBE": [0.27, 0.9, 4.8, 6.3, 7.4], "bonds_at_the_saddle": "C–H 1.58 Å", "log10_prefactor": 14.2}, {"step": "CH2C(O)CHC(CH)O* → CH2C(O)CHC(C)O* + H*", "rev-vdW-DF2": [-0.04, 0.64, 8.2, 9.2, 9.9], "r²SCAN+rVV10": [-0.04, 0.69, 7.6, 8.7, 9.5], "optB88-vdW": [0.03, 0.71, 7.4, 8.6, 9.4], "RPBE": [-0.2, 0.48, 9.8, 10.6, 11.1], "bonds_at_the_saddle": "C–H 1.42 Å", "log10_prefactor": 14.8}, {"step": "CHCHCCHCHCHCC* → CHCCHCHCHCC* + CH*", "rev-vdW-DF2": [-0.53, 1.17, 2.0, 4.1, 5.5], "r²SCAN+rVV10": [-0.61, 1.2, 1.7, 3.8, 5.3], "optB88-vdW": [-0.42, 1.3, 0.6, 2.9, 4.5], "RPBE": [-0.49, 1.23, 1.3, 3.5, 5.0], "bonds_at_the_saddle": "C–C 1.65 Å", "log10_prefactor": 14.3}, {"step": "CH2C(O)CHC(C)O* → CH2C(O)CHCO* + C*", "rev-vdW-DF2": [-1.03, 0.89, 4.2, 5.8, 6.9], "r²SCAN+rVV10": [-1.3, 0.89, 4.2, 5.8, 6.9], "optB88-vdW": [-0.93, 0.95, 3.6, 5.3, 6.5], "RPBE": [-0.67, 1.0, 3.0, 4.8, 6.1], "bonds_at_the_saddle": "C–C 1.82 Å", "log10_prefactor": 13.6}, {"step": "CHCCHCHCHCC* → CCCHCHCHCC* + H*", "rev-vdW-DF2": [0.28, 0.92, 4.7, 6.2, 7.3], "r²SCAN+rVV10": [0.18, 0.88, 5.1, 6.5, 7.6], "optB88-vdW": [0.33, 0.98, 4.1, 5.7, 6.8], "RPBE": [0.34, 0.98, 4.1, 5.7, 6.9], "bonds_at_the_saddle": "C–H 1.58 Å", "log10_prefactor": 14.3}, {"step": "CCCHCHCHCC* → CCHCHCHCC* + C*", "rev-vdW-DF2": [-0.51, 1.48, -1.5, 1.2, 3.1], "r²SCAN+rVV10": [-0.55, 1.61, -2.9, 0.0, 2.1], "optB88-vdW": [-0.46, 1.43, -1.0, 1.6, 3.5], "RPBE": [-0.69, 1.08, 2.7, 4.7, 6.1], "bonds_at_the_saddle": "C–C 1.91 Å", "log10_prefactor": 14.2}, {"step": "CH2C(O)CHCO* → CHC(O)CHCO* + H*", "rev-vdW-DF2": [0.38, 0.96, 4.5, 6.1, 7.2], "r²SCAN+rVV10": [0.39, 1.02, 3.9, 5.6, 6.7], "optB88-vdW": [0.45, 1.05, 3.6, 5.3, 6.5], "RPBE": [0.35, 0.94, 4.8, 6.3, 7.3], "bonds_at_the_saddle": "C–H 1.59 Å", "log10_prefactor": 14.5}, {"step": "CHC(O)CHCO* → CC(O)CHCO* + H*", "rev-vdW-DF2": [0.04, 0.68, 7.7, 8.8, 9.6], "r²SCAN+rVV10": [0.02, 0.72, 7.3, 8.5, 9.3], "optB88-vdW": [0.1, 0.74, 7.0, 8.3, 9.1], "RPBE": [-0.12, 0.53, 9.3, 10.1, 10.7], "bonds_at_the_saddle": "C–H 1.46 Å", "log10_prefactor": 14.8}, {"step": "CC(O)CHCO* → OCCHCO* + C*", "rev-vdW-DF2": [-0.56, 0.8, 5.5, 7.0, 8.0], "r²SCAN+rVV10": [-0.67, 0.82, 5.3, 6.8, 7.9], "optB88-vdW": [-0.52, 0.84, 5.2, 6.7, 7.8], "RPBE": [-0.46, 0.9, 4.5, 6.1, 7.3], "bonds_at_the_saddle": "C–C 2.14 Å", "log10_prefactor": 14.0}, {"step": "CCHCHCHCC* → CCCHCHCC* + H*", "rev-vdW-DF2": [-0.16, 0.51, 8.7, 9.4, 9.9], "r²SCAN+rVV10": [-0.34, 0.38, 10.0, 10.5, 10.9], "optB88-vdW": [-0.03, 0.66, 7.1, 8.1, 8.8], "RPBE": [0.14, 0.81, 5.5, 6.7, 7.6], "bonds_at_the_saddle": "C–H 1.55 Å", "log10_prefactor": 13.9}, {"step": "OCCHCO* → CHCO* + CO*", "rev-vdW-DF2": [-0.97, 0.23, 11.4, 11.8, 12.1], "r²SCAN+rVV10": [-0.96, 0.31, 10.6, 11.2, 11.5], "optB88-vdW": [-0.96, 0.26, 11.1, 11.6, 11.9], "RPBE": [-1.18, 0.07, 13.0, 13.1, 13.1], "bonds_at_the_saddle": "C–C 1.78 Å", "log10_prefactor": 13.9}, {"step": "CHCO* → CO* + CH*", "rev-vdW-DF2": [-1.21, 0.3, 10.0, 10.5, 10.9], "r²SCAN+rVV10": [-1.34, 0.27, 10.3, 10.7, 11.1], "optB88-vdW": [-1.17, 0.36, 9.4, 10.0, 10.4], "RPBE": [-1.23, 0.3, 10.0, 10.5, 10.8], "bonds_at_the_saddle": "C–C 1.59 Å", "log10_prefactor": 13.1}, {"step": "CO* → CO(g)", "times": "2", "rev-vdW-DF2": [2.12, 2.12, -6.1, -2.3, 0.3], "r²SCAN+rVV10": [2.33, 2.33, -8.4, -4.2, -1.3], "optB88-vdW": [2.06, 2.06, -5.5, -1.8, 0.7], "RPBE": [1.66, 1.66, -1.3, 1.7, 3.7], "log10_prefactor": 16.3}, {"step": "CH* → C* + H*", "times": "2", "rev-vdW-DF2": [-0.2, 0.64, 7.6, 8.6, 9.3], "r²SCAN+rVV10": [-0.31, 0.61, 8.0, 9.0, 9.6], "optB88-vdW": [-0.14, 0.74, 6.7, 7.8, 8.7], "RPBE": [-0.11, 0.73, 6.7, 7.9, 8.7], "bonds_at_the_saddle": "C–H 1.39 Å", "log10_prefactor": 14.3}, {"step": "2 H* → H2*, with no saddle by assumption", "times": "17/2", "note": "Many starts of H2* fell apart as they relaxed on the learned potential PET-MAD, so the simulation lets it split and rejoin with no saddle, beside any path that has one. DFT didn't test that.", "reaction_energy_eV": {"rev-vdW-DF2": 0.99, "r²SCAN+rVV10": 1.2, "optB88-vdW": 0.89, "RPBE": 0.8}}, {"step": "H2* → H2(g)", "times": "17/2", "rev-vdW-DF2": [0.05, 0.05, 11.3, 11.2, 11.2], "r²SCAN+rVV10": [0.08, 0.08, 11.0, 11.0, 11.0], "optB88-vdW": [0.07, 0.07, 11.1, 11.1, 11.1], "RPBE": [-0.05, 0.0, 12.4, 12.1, 11.9], "log10_prefactor": 11.7}, {"step": "Rh* → Rh(s)", "reaction_energy_eV": {"rev-vdW-DF2": -0.83, "r²SCAN+rVV10": -0.84, "optB88-vdW": -0.76, "RPBE": -0.67}}]}, {"dose": "N2H4", "sum": "CCCHCHCC* + 11/2 N2H4(g) + 5 C* → 11 HCN(g) + 13/2 H2(g)", "steps": [{"step": "CCCHCHCC* → CCHCHCC* + C*", "rev-vdW-DF2": [-0.12, 1.32, 0.1, 2.5, 4.2], "r²SCAN+rVV10": [-0.11, 1.41, -0.8, 1.7, 3.5], "optB88-vdW": [-0.09, 1.33, 0.0, 2.4, 4.1], "RPBE": [-0.21, 1.23, 1.1, 3.3, 4.9], "bonds_at_the_saddle": "C–C 1.92 Å", "log10_prefactor": 14.1}, {"step": "CCHCHCC* → CCHCHC* + C*", "rev-vdW-DF2": [-1.08, 0.86, 3.5, 5.0, 6.1], "r²SCAN+rVV10": [-1.31, 0.79, 4.2, 5.6, 6.6], "optB88-vdW": [-0.9, 0.99, 2.1, 3.8, 5.1], "RPBE": [-0.89, 0.99, 2.1, 3.9, 5.1], "bonds_at_the_saddle": "C–C 1.81 Å", "log10_prefactor": 12.5}, {"step": "CCHCHC* → CHCHC* + C*", "rev-vdW-DF2": [0.09, 1.32, -0.6, 1.8, 3.5], "r²SCAN+rVV10": [-0.02, 1.3, -0.4, 1.9, 3.6], "optB88-vdW": [0.11, 1.35, -0.9, 1.6, 3.3], "RPBE": [0.13, 1.38, -1.2, 1.3, 3.0], "bonds_at_the_saddle": "C–C 1.78 Å", "log10_prefactor": 13.4}, {"step": "N2H4(g) → N2H4*", "times": "11/2", "rev-vdW-DF2": [-1.68, 0.0, 5.2, 5.1, 5.1], "r²SCAN+rVV10": [-1.89, 0.0, 5.2, 5.1, 5.1], "optB88-vdW": [-1.65, 0.0, 5.2, 5.1, 5.1], "RPBE": [-0.76, 0.0, 5.2, 5.1, 5.1]}, {"step": "CHCHC* → C2H2* + C*", "rev-vdW-DF2": [-1.18, 0.28, 10.6, 11.0, 11.3], "r²SCAN+rVV10": [-1.29, 0.26, 10.9, 11.2, 11.5], "optB88-vdW": [-1.09, 0.41, 9.1, 9.8, 10.3], "RPBE": [-1.07, 0.4, 9.3, 10.0, 10.4], "bonds_at_the_saddle": "C–C 1.74 Å", "log10_prefactor": 13.5}, {"step": "N2H4* → NH2NH* + H*", "times": "11/2", "rev-vdW-DF2": [-0.39, 0.78, 6.8, 7.9, 8.7], "r²SCAN+rVV10": [-0.5, 0.8, 6.6, 7.7, 8.5], "optB88-vdW": [-0.36, 0.82, 6.4, 7.5, 8.4], "RPBE": [-0.23, 0.87, 5.8, 7.1, 8.0], "bonds_at_the_saddle": "N–H 1.52 Å", "log10_prefactor": 14.7}, {"step": "NH2NH* → NHNH* + H*", "times": "11/2", "rev-vdW-DF2": [-0.76, 0.62, 8.0, 8.9, 9.5], "r²SCAN+rVV10": [-0.84, 0.62, 8.0, 8.9, 9.5], "optB88-vdW": [-0.71, 0.68, 7.4, 8.4, 9.1], "RPBE": [-0.63, 0.73, 6.8, 7.9, 8.7], "bonds_at_the_saddle": "N–H 1.39 Å", "log10_prefactor": 14.3}, {"step": "C2H2* → CHC* + H*", "rev-vdW-DF2": [0.09, 0.79, 6.3, 7.5, 8.4], "r²SCAN+rVV10": [-0.01, 0.75, 6.7, 7.9, 8.7], "optB88-vdW": [0.17, 0.86, 5.4, 6.9, 7.9], "RPBE": [0.16, 0.84, 5.7, 7.1, 8.1], "bonds_at_the_saddle": "C–H 1.54 Å", "log10_prefactor": 14.5}, {"step": "NHNH* → 2 NH*", "times": "11/2", "rev-vdW-DF2": [-1.05, 0.84, 5.3, 6.8, 7.8], "r²SCAN+rVV10": [-1.18, 0.91, 4.7, 6.2, 7.3], "optB88-vdW": [-1.01, 0.8, 5.8, 7.1, 8.1], "RPBE": [-0.93, 0.84, 5.4, 6.8, 7.8], "bonds_at_the_saddle": "N–N 2.06 Å", "log10_prefactor": 14.2}, {"step": "CHC* → CH* + C*", "rev-vdW-DF2": [-0.84, 1.13, 1.2, 3.2, 4.6], "r²SCAN+rVV10": [-0.97, 1.11, 1.4, 3.4, 4.8], "optB88-vdW": [-0.72, 1.21, 0.3, 2.5, 4.0], "RPBE": [-0.74, 1.21, 0.4, 2.5, 4.1], "bonds_at_the_saddle": "C–C 1.92 Å", "log10_prefactor": 13.1}, {"step": "CH* → C* + H*", "values": "as above"}, {"step": "NH* → H* + N*", "times": "11", "rev-vdW-DF2": [0.2, 1.38, 0.4, 2.7, 4.3], "r²SCAN+rVV10": [0.18, 1.46, -0.4, 2.0, 3.8], "optB88-vdW": [0.23, 1.43, -0.1, 2.3, 4.0], "RPBE": [0.2, 1.39, 0.3, 2.6, 4.3], "bonds_at_the_saddle": "N–H 1.49 Å", "log10_prefactor": 14.9}, {"step": "C* + N* → CN*", "times": "11", "rev-vdW-DF2": [0.56, 2.21, -10.8, -6.7, -3.8], "r²SCAN+rVV10": [0.61, 2.33, -12.1, -7.8, -4.7], "optB88-vdW": [0.42, 2.18, -10.5, -6.5, -3.6], "RPBE": [0.42, 2.14, -10.1, -6.1, -3.3], "bonds_at_the_saddle": "C–N 1.87 Å", "log10_prefactor": 12.7}, {"step": "CN* + H* → HCN*", "times": "11", "rev-vdW-DF2": [0.09, 0.72, 5.1, 6.4, 7.4], "r²SCAN+rVV10": [0.23, 0.79, 4.3, 5.8, 6.9], "optB88-vdW": [0.06, 0.73, 4.9, 6.3, 7.3], "RPBE": [0.06, 0.72, 5.1, 6.4, 7.4], "bonds_at_the_saddle": "C–H 1.50 Å", "log10_prefactor": 12.7}, {"step": "HCN* → HCN(g)", "times": "11", "rev-vdW-DF2": [2.2, 2.2, -6.0, -2.0, 0.8], "r²SCAN+rVV10": [2.47, 2.47, -8.9, -4.4, -1.2], "optB88-vdW": [2.07, 2.07, -4.7, -0.9, 1.7], "RPBE": [1.39, 1.39, 2.6, 5.1, 6.8], "log10_prefactor": 17.3}, {"step": "2 H* → H2*, with no saddle by assumption", "times": "13/2", "values": "as above"}, {"step": "H2* → H2(g)", "times": "13/2", "values": "as above"}]}]}, "competing_reactions": {"fastest_steps_of_each_reactant_and_ligand": {"Rh(acac)(cod)*": [{"step": "Rh(acac)(cod)* → Rh(cyclo[CCH2CH2CHCHCH2CH2CH])(acac)* + H*", "rev-vdW-DF2": [-0.65, 0.1, 12.7, 12.8, 12.8], "r²SCAN+rVV10": [-0.77, 0.08, 13.0, 12.9, 12.9], "optB88-vdW": [-0.56, 0.17, 12.0, 12.2, 12.3], "RPBE": [-0.36, 0.21, 11.6, 11.8, 11.9], "bonds_at_the_saddle": "C–H 1.44 Å", "log10_prefactor": 13.6}, {"step": "Rh(acac)(cod)* → Rh(cyclo[CH2CH2CHCHCH2CHCHCH])(acac)* + H*", "rev-vdW-DF2": [-0.25, 0.5, 8.8, 9.5, 10.0], "r²SCAN+rVV10": [-0.38, 0.47, 9.1, 9.7, 10.2], "optB88-vdW": [-0.12, 0.6, 7.7, 8.6, 9.2], "RPBE": [0.14, 0.79, 5.8, 7.0, 7.9], "bonds_at_the_saddle": "C–H 1.50 Å", "log10_prefactor": 13.9}, {"step": "Rh(acac)(cod)* → Rh(CH3C(O)CHC(CH2)O)(cod)* + H*", "rev-vdW-DF2": [-0.3, 0.57, 8.0, 8.7, 9.3], "r²SCAN+rVV10": [-0.35, 0.49, 8.8, 9.4, 9.9], "optB88-vdW": [-0.28, 0.64, 7.2, 8.1, 8.7], "RPBE": [-0.33, 0.88, 4.7, 6.0, 7.0], "bonds_at_the_saddle": "C–H 1.48 Å", "log10_prefactor": 13.7}, {"step": "Rh(acac)(cod)* → Rh(acac)(cod)(g)", "rev-vdW-DF2": [3.26, 3.26, -15.6, -9.4, -5.1], "r²SCAN+rVV10": [4.0, 4.0, -23.5, -15.9, -10.7], "optB88-vdW": [3.23, 3.23, -15.3, -9.2, -4.9], "RPBE": [-0.02, 0.0, 13.0, 13.1, 13.1], "log10_prefactor": 19.3}], "N2H4*": [{"step": "N2H4* → 2 NH2*", "rev-vdW-DF2": [-1.85, 0.42, 9.9, 10.6, 11.0], "r²SCAN+rVV10": [-2.01, 0.52, 8.8, 9.7, 10.3], "optB88-vdW": [-1.88, 0.37, 10.5, 11.0, 11.4], "RPBE": [-1.78, 0.36, 10.5, 11.0, 11.4], "bonds_at_the_saddle": "N–N 1.99 Å", "log10_prefactor": 14.2}, {"step": "acac* + N2H4* → Hacac* + NH2NH*", "rev-vdW-DF2": [-0.42, 0.39, 8.9, 9.4, 9.8], "r²SCAN+rVV10": [-0.47, 0.42, 8.6, 9.2, 9.6], "optB88-vdW": [-0.37, 0.39, 9.0, 9.5, 9.8], "RPBE": [-0.22, 0.57, 7.0, 7.9, 8.5], "bonds_at_the_saddle": "N–H 1.59 Å, O–H 1.09 Å", "log10_prefactor": 12.9}, {"step": "N2H4* → NH2NH* + H*", "values": "as above"}, {"step": "N2H4* → N2H4(g)", "rev-vdW-DF2": [1.68, 1.68, 0.0, 3.0, 5.0], "r²SCAN+rVV10": [1.89, 1.89, -2.2, 1.1, 3.4], "optB88-vdW": [1.65, 1.65, 0.3, 3.2, 5.2], "RPBE": [0.76, 0.76, 9.9, 11.1, 11.9], "log10_prefactor": 17.7}], "acac*": [{"step": "acac* → CH3C(O)CHC(CH2)O* + H*", "values": "as above"}, {"step": "acac* + N2H4* → Hacac* + NH2NH*", "values": "as above"}], "cod*": [{"step": "cod* → cyclo[CH2CH2CHCHCH2CHCHCH]* + H*", "rev-vdW-DF2": [-0.54, 0.13, 12.2, 12.3, 12.3], "r²SCAN+rVV10": [-0.64, 0.08, 12.7, 12.7, 12.7], "optB88-vdW": [-0.49, 0.21, 11.4, 11.6, 11.8], "RPBE": [-0.41, 0.23, 11.1, 11.4, 11.6], "bonds_at_the_saddle": "C–H 1.36 Å", "log10_prefactor": 13.4}, {"step": "cod* → cyclo[CCH2CH2CHCHCH2CH2CH]* + H*", "rev-vdW-DF2": [-0.37, 0.37, 10.5, 10.9, 11.1], "r²SCAN+rVV10": [-0.52, 0.25, 11.7, 11.9, 12.0], "optB88-vdW": [-0.24, 0.53, 8.7, 9.4, 9.9], "RPBE": [-0.18, 0.58, 8.2, 9.0, 9.5], "bonds_at_the_saddle": "C–H 1.48 Å", "log10_prefactor": 14.1}, {"step": "cod* → cod(g)", "rev-vdW-DF2": [2.36, 2.36, -7.3, -2.9, 0.2], "r²SCAN+rVV10": [2.82, 2.82, -12.2, -6.9, -3.2], "optB88-vdW": [2.28, 2.28, -6.4, -2.1, 0.9], "RPBE": [0.3, 0.3, 13.0, 13.1, 13.1], "log10_prefactor": 17.9}]}, "the_precursor_alone": {"about": "One dose and purge of the precursor on the clean face at 400 °C, in rev-vdW-DF2's simulation.", "gases_given_off_less_taken_up_per_nm2": {"H2(g)": 8.9, "CO(g)": 2.0, "Rh(acac)(cod)(g)": -1.0}, "left_on_each_nm2": {"C*": 6.4, "CCCHCHCC*": 0.74, "CCHCHCC*": 0.068}, "one_of_its_routes": "Rh(acac)(cod)(g) → Rh(s) + CCCHCHCC* + 2 CO(g) + 17/2 H2(g) + 5 C*", "steps": [{"step": "Rh(acac)(cod)(g) → Rh(acac)(cod)*", "values": "as above"}, {"step": "Rh(acac)(cod)* → Rh(cod)* + acac*", "values": "as above"}, {"step": "Rh(cod)* → Rh(cyclo[CCH2CH2CHCHCH2CH2CH])* + H*", "values": "as above"}, {"step": "Rh(cyclo[CCH2CH2CHCHCH2CH2CH])* → Rh* + cyclo[CCH2CH2CHCHCH2CH2CH]*", "values": "as above"}, {"step": "cyclo[CCH2CH2CHCHCH2CH2CH]* → cyclo[CCH2CH2CHCHCH2CHCH]* + H*", "values": "as above"}, {"step": "cyclo[CCH2CH2CHCHCH2CHCH]* → cyclo[CCH2CH2CHCCH2CHCH]* + H*", "values": "as above"}, {"step": "cyclo[CCH2CH2CHCCH2CHCH]* → cyclo[CCH2CHCHCCH2CHCH]* + H*", "values": "as above"}, {"step": "cyclo[CCH2CHCHCCH2CHCH]* → cyclo[CCH2CHCHCCHCHCH]* + H*", "values": "as above"}, {"step": "cyclo[CCH2CHCHCCHCHCH]* → cyclo[CCHCHCHCCHCHCH]* + H*", "values": "as above"}, {"step": "cyclo[CCHCHCHCCHCHCH]* → CHCHCCHCHCHCCH*", "values": "as above"}, {"step": "acac* → CH3C(O)CHC(CH2)O* + H*", "values": "as above"}, {"step": "CH3C(O)CHC(CH2)O* → CH2C(O)CHC(CH2)O* + H*", "values": "as above"}, {"step": "CH2C(O)CHC(CH2)O* → CH2C(O)CHC(CH)O* + H*", "values": "as above"}, {"step": "CHCHCCHCHCHCCH* → CHCHCCHCHCHCC* + H*", "values": "as above"}, {"step": "CH2C(O)CHC(CH)O* → CH2C(O)CHC(C)O* + H*", "values": "as above"}, {"step": "CHCHCCHCHCHCC* → CHCCHCHCHCC* + CH*", "values": "as above"}, {"step": "CH2C(O)CHC(C)O* → CH2C(O)CHCO* + C*", "values": "as above"}, {"step": "CHCCHCHCHCC* → CCCHCHCHCC* + H*", "values": "as above"}, {"step": "CCCHCHCHCC* → CCHCHCHCC* + C*", "values": "as above"}, {"step": "CH2C(O)CHCO* → CHC(O)CHCO* + H*", "values": "as above"}, {"step": "CHC(O)CHCO* → CC(O)CHCO* + H*", "values": "as above"}, {"step": "CC(O)CHCO* → OCCHCO* + C*", "values": "as above"}, {"step": "CCHCHCHCC* → CCCHCHCC* + H*", "values": "as above"}, {"step": "OCCHCO* → CHCO* + CO*", "values": "as above"}, {"step": "CHCO* → CO* + CH*", "values": "as above"}, {"step": "CO* → CO(g)", "times": "2", "values": "as above"}, {"step": "CH* → C* + H*", "times": "2", "values": "as above"}, {"step": "2 H* → H2*, with no saddle by assumption", "times": "17/2", "values": "as above"}, {"step": "H2* → H2(g)", "times": "17/2", "values": "as above"}, {"step": "Rh* → Rh(s)", "values": "as above"}]}, "by_thermodynamics": {"about": "Each reactant's most favourable overall reaction by itself or with the film, whatever its rate, among the calculated solids and this network's gases, by rev-vdW-DF2's free energy at 300 °C.", "Rh(acac)(cod)": {"reaction": "Rh(acac)(cod)(g) → Rh(s) + 29/4 C(s) + CO2(g) + 19/4 CH4(g)", "electronic energy, and free energy at 200, 300 and 400 °C with each gas at 1 bar, in eV": {"rev-vdW-DF2": [-4.42, -7.87, -8.51, -9.13], "r²SCAN+rVV10": [-4.42, -7.87, -8.51, -9.14], "optB88-vdW": [-4.48, -7.93, -8.57, -9.19], "RPBE": [-4.36, -7.81, -8.45, -9.07]}, "agreement": "The functionals agree on the sign at 300 °C, where they differ by up to 0.12 eV, or 1% of its mean size."}, "N2H4": {"reaction": "N2H4(g) → 2 H2(g) + N2(g)", "electronic energy, and free energy at 200, 300 and 400 °C with each gas at 1 bar, in eV": {"rev-vdW-DF2": [-0.21, -1.88, -2.13, -2.38], "r²SCAN+rVV10": [-0.06, -1.73, -1.98, -2.23], "optB88-vdW": [-0.34, -2.0, -2.25, -2.51], "RPBE": [-0.4, -2.07, -2.32, -2.57]}, "agreement": "The functionals agree on the sign at 300 °C, where they differ by up to 0.34 eV, or 16% of its mean size."}}, "decomposition_in_the_gas": {"method": "Single points in Gaussian bases in our DFT code, on PBE0-D3(BJ) structures, for the single steps that a search with the learned potential OrbMol-v2 found likeliest. Saddles have transition-state theory's rates, and bonds that break without one a ceiling, from rejoining at every collision. The rates are for 10 Pa of the vapour in 100 Pa of N2, and are forward ones alone, so less is lost where the products rejoin. Surfaces, chains and routes of several steps aren't counted, and can be far faster. Against 5 measured rates of silanes' and aluminium alkyls' eliminations at high pressure, the rates were off by a mean factor of 18.1 in ωB97M-V, 19.8 in PBE0-D3(BJ) and 86.0 in r²SCAN-D4. As free-energy barriers, in ωB97M-V, 8 differences between them of over 0.2 eV (0.68 on average) were 29% off, and 100% had the right sign. So ωB97M-V missed our pass mark (tenfold, with differences under 50% off and 85% right in sign). No transition metal's rate was checked, nor the slowing at low pressure. These rates aren't in the simulation.", "Rh(acac)(cod)": {"fastest_at_400_°C": "Rh(acac)(cod) → Rh(CH3)(cod) + CH3C(O)CHCO", "doubts": ["A cyclic diene can pass its hydrogens to the metal and on to another ligand, or lose them as H2, in several steps, which the total lacks."], "log10 of a ceiling on the calculated channels' forward rate per second at 200, 300 and 400 °C": {"ωB97M-V": [-12.1, -6.2, -2.0], "PBE0-D3(BJ)": [-12.2, -6.2, -2.1], "r²SCAN-D4": [-12.0, -6.1, -1.9], "ωB97M(2)": [-13.1, -7.0, -2.7], "CCSD(T)": [-12.6, -6.6, -2.4]}}, "N2H4": {"fastest_at_400_°C": "N2H4 → 2 NH2", "doubts": ["The total lacks N2H4 → NHNH + H2, which has no rate but may be faster."], "log10 of a ceiling on the calculated channels' forward rate per second at 200, 300 and 400 °C": {"ωB97M-V": [-16.7, -11.6, -8.0], "PBE0-D3(BJ)": [-16.1, -11.1, -7.6], "r²SCAN-D4": [-13.5, -9.0, -5.9], "ωB97M(2)": [-16.8, -11.7, -8.1], "CCSD(T)": [-15.6, -10.7, -7.3]}}}}, "simulated_growth": {"about": "Simulated every 25 °C. Growth is the metal's atoms a nm² in the last cycle, and counts from 0.15. It's unlimited, as in chemical vapour deposition, if it's over 30 or if a dose of the precursor by itself still deposits over a quarter as much after 200 to 1,900 s of it, on the shared steps, which lack any traps or routes that this cycle's add. That deposit may then still be changing, by tenfold or more. What one reactant deposits otherwise is named at about that share, and etching is a net loss of the metal. Such rates assume an endless supply of gas. Self-limited growth needn't be saturated, since the cycle may clear the residues that stop a reactant by itself. A window is where growth is self-limited, the metal's share of the deposit is within 9 at.% of the film's, the precursor doesn't go on depositing with its residues, and no foreign solid is named. One is named only if it's favoured at the end of every dose (in unlimited growth, of the precursor's), among the elements and the incomplete set of compounds, nearly all binary, that were calculated. The face also has to hold over one atom a nm² of each of its foreign elements, even if only in whole ligands, so a solid may be favoured within a window too. Of several, the one that gains most for each of its atoms is named, though another may be more stable. Where the cycles swing, and no solid passes that test in all of them, one that passes it in over half of them is named. All four functionals put every checked deposition from a halide, a carbonyl or RuO4 too far uphill, by about half of its enthalpy's mean size, so a lack of growth, or etching, may be false even where they agree.", "doubt": "The precursor's carbon has no sink in the model's main runs, so any that stays shuts the face, and limits the growth by assumption. A lack of deposition by the precursor alone, or a window's upper end, is therefore no sign that it's stable. In the other limit, if its carbon can also become graphite with no barrier, which may be too easy, the precursor alone first goes on depositing at 275 °C in rev-vdW-DF2. Only bare C atoms and chains become graphite, so any other fragments can jam the face, and delay that by over 100 K. At 350 to 400 °C in optB88-vdW the cycles don't settle, but swing, and their mean is given. Such swings need the model's uniform layer, and may not be real. Whether rev-vdW-DF2 has a window rests on which adsorbates are assumed to crowd each other.", "rev-vdW-DF2": {"outcomes": {"50 to 350 °C": "no growth of Rh, with solid C favoured", "375 °C": "no growth of Rh", "400 to 650 °C": "self-limited growth"}, "°C": [100, 150, 200, 250, 300, 350, 400], "Rh in a cycle": [0, 0, 0, 0, 0, 0.04, 0.32], "Rh from the precursor alone, with no sink for its carbon": [0, 0, 0, 0, 0, 0, 0], "Rh from the precursor alone, if its residues can form solids, and its carbon graphite, with no barrier": [0, 0.0052, 0, 0.043, 2.4, 7.3, 62], "C left in broken ligands by its first dose": [18, 17, 14, 14, 13, 12, 11], "at_375_°C_where_the_cycles_give_no_growth": {"left_on_each_nm2": {"C*": 6.1, "N*": 5.4}, "most_limiting_step": "C* + N* → CN*, in the dose and purge of N2H4. Its barrier on the bare face is 2.21 eV. Made ten times faster both ways, it raises the growth a few cycles later from 0.12 to 0.5, the most of 54 tried that pile up no residue. Over the last 20 of 200 more cycles the mean growth is 0.5 with that haste, and 0.12 without."}}, "r²SCAN+rVV10": {"outcomes": {"50 to 350 °C": "no growth of Rh, with solid C favoured", "375 to 400 °C": "no growth of Rh", "425 to 650 °C": "self-limited growth"}, "°C": [100, 150, 200, 250, 300, 350, 400], "Rh in a cycle": [0, 0, 0, 0, 0, 0.013, 0.088], "Rh from the precursor alone, with no sink for its carbon": [0, 0, 0, 0, 0, 0, 0], "Rh from the precursor alone, if its residues can form solids, and its carbon graphite, with no barrier": [0, 0, 0, 0, 0.099, 2.2, 7.6], "C left in broken ligands by its first dose": [18, 20, 19, 16, 16, 15, 14], "at_400_°C_where_the_cycles_give_no_growth": {"left_on_each_nm2": {"N*": 6.5, "C*": 6.3, "CN*": 0.14}, "most_limiting_step": "C* + N* → CN*, in the dose and purge of N2H4. Its barrier on the bare face is 2.33 eV. Made ten times faster both ways, it raises the growth a few cycles later from 0.088 to 0.39, the most of 51 tried that pile up no residue. Over the last 20 of 200 more cycles the mean growth is 0.39 with that haste, and 0.088 without."}}, "optB88-vdW": {"outcomes": {"50 to 375 °C": "no growth of Rh, with solid C favoured", "400 °C": "self-limited growth, with solid C favoured", "425 to 650 °C": "self-limited growth"}, "°C": [100, 150, 200, 250, 300, 350, 400], "Rh in a cycle": [0, 0, 0, 0, 0, 0.038, 0.28], "Rh from the precursor alone, with no sink for its carbon": [0, 0, 0, 0, 0, 0, 0], "Rh from the precursor alone, if its residues can form solids, and its carbon graphite, with no barrier": [0.0051, 0.0061, 0, 0, 2.8, 6.3, 43], "where_the_layer_swings_from_cycle_to_cycle_so_that_the_last_ones'_mean_is_given": "350 to 400 °C", "C left in broken ligands by its first dose": [19, 21, 16, 16, 16, 15, 15], "at_375_°C_where_the_cycles_give_no_growth": {"left_on_each_nm2": {"C*": 6.3, "N*": 3.2}}}, "RPBE": {"outcomes": {"50 to 125 °C": "no growth of Rh", "150 °C": "no growth of Rh, with solid C favoured", "175 to 650 °C": "no growth of Rh"}, "°C": [100, 150, 200, 250, 300, 350, 400], "Rh in a cycle": [0, 0, 0, 0, 0, 0, 0.006], "Rh from the precursor alone, with no sink for its carbon": [0, 0, 0, 0, 0, 0, 0], "Rh from the precursor alone, if its residues can form solids, and its carbon graphite, with no barrier": [0, 0, 0, 0, 0, 0, 0], "C left in broken ligands by its first dose": [0.38, 0.33, 0.29, 0.26, 0.26, 0.27, 0.28], "at_400_°C_where_the_cycles_give_no_growth": {"left_on_each_nm2": {"C*": 3.4, "N*": 1.0}, "most_limiting_step": "C* + N* → CN*, in the dose and purge of N2H4. Its barrier on the bare face is 2.14 eV. Made ten times faster both ways, it raises the growth a few cycles later from 0.006 to 0.012, the most of 59 tried that pile up no residue. Over the last 20 of 200 more cycles the mean growth is 0.013 with that haste, and 0.006 without."}}, "rev-vdW-DF2, if every adsorbate crowds every other": {"50 to 400 °C": "no growth of Rh, with solid C favoured", "425 to 475 °C": "self-limited growth, with solid C favoured", "500 to 650 °C": "self-limited growth"}}, "one_simulated_cycle": {"about": "Cycle 37 of rev-vdW-DF2's simulation at 400 °C, on each nm². Only the largest amounts are given.", "doses": [{"dose": "Rh(acac)(cod)", "gases_given_off_less_taken_up": {"H2(g)": 2.8, "CO(g)": 0.64, "N2(g)": 0.47, "Rh(acac)(cod)(g)": -0.32}, "left_after_its_purge": {"C*": 6.8, "N*": 2.7, "CCCHCHCC*": 0.22}}, {"dose": "N2H4", "gases_given_off_less_taken_up": {"H2(g)": 180000, "N2H4(g)": -88000, "N2(g)": 88000, "NH3(g)": 49, "HCN(g)": 3.5, "NHNH(g)": 0.062}, "left_after_its_purge": {"C*": 4.8, "N*": 3.7}}]}, "simulated_window_up_to_400_°C": {"rev-vdW-DF2": "400 °C", "r²SCAN+rVV10": "none", "optB88-vdW": "none", "RPBE": "none", "agreement": "The functionals disagree on whether there is one.", "rev-vdW-DF2, if every adsorbate crowds every other": "none", "what the precursor's own deposition leaves of each window if its carbon can also become graphite with no barrier": {"rev-vdW-DF2": "none"}, "caveat": "Within rev-vdW-DF2's window, a long dose of the precursor by itself favours solid C. It might go on decomposing on that solid, which the model can't show, so a real window may end far lower.", "solids_within_a_cycle": "At 400 °C rev-vdW-DF2 favours solid C after Rh(acac)(cod), by 0.64 eV an atom. The model keeps such atoms on top, for another dose to remove, so a real film may be less pure, or that solid.", "self-limited growth, without the window's other conditions": {"rev-vdW-DF2": "400 °C", "r²SCAN+rVV10": "none", "optB88-vdW": "400 °C", "RPBE": "none"}}}